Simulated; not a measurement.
{"material": "amorphous Nb₀.₆P₀.₄O₂.₅ on 4H-SiC", "family": "amorphous insulators on GaN and silicon carbide", "design": {"channel": "4H-SiC", "host": "Nb", "guest": "P", "share": 0.4, "nitrogen": 0}, "what": "one periodic stack of amorphous Nb₀.₆P₀.₄O₂.₅ and 4H-SiC(0001), with two interfaces", "formula": "Nb17C120H24O82P11Si120", "method": "Quenched from the melt with the learned potential PET-MAD, and partly relaxed in r²SCAN with the channel's inner planes held. The barriers use this stack's line-up, HSE06 edges for the channel, and dielectric-dependent PBE0 edges for the vibrating glass. The channel is two mirrored halves, whose backs are capped with hydrogen and face each other across a gap.", "check_against_measurements": {"summary": "Barriers for holes were compared with 18 photoemission values from three groups, mostly of simple oxides on GaN. A change of insulator within one group's values was 0.63 eV off, against 1.03 eV for predicting no change, but among the metal oxides alone it was hardly better than predicting no change. Barriers for electrons failed the same check (1.6 eV off, no better than no change), and oxynitrides, the interface's own dipole and the other properties are unchecked.", "properties": {"barrier for holes": {"bar": "missed, with an error in a change of 0.63 eV, where 0.5 was allowed and predicting no change gives 1.03", "least_change_taken_as_resolved": "0.65 eV"}}, "failed": {"barrier for electrons": "an error in a change of 1.63 eV, against a bar of 0.50 and 1.60 for predicting no change"}}, "known_limit": "Against 12 measured cases on GaN and SiC, ten of this method's conduction edges were within about 0.8 eV, as often high as low. MgO's was about 3 eV too low, and that of an oxide of Al and Ti 1.5 eV too high. So a change in the barrier for electrons between insulators was no better than predicting none.", "caveats": ["By our own rule, a cell is partly crystallised if its cations' strongest Bragg peak is over half a perfect crystal's. Glassy ones have 0.15 to 0.4 of it, and some lie between.", "The hybrid's gaps of these glasses can miss those of real films by about 2 eV either way. Silica's is 9.9 eV against a measured 8.9 (Afanas'ev and Stesmans, 2000), and MgO's barriers on GaN are 2.3 eV for holes and 0.1 for electrons, against a measured 1.2 and 2.8 (Supardan and colleagues, 2019)."], "quench_ps": 13.8, "partly_crystallised": false, "strongest_bragg_peak_of_the_cations": 0.235, "barriers_ev": {"electrons": 0.702, "holes": 1.923}, "r2scan_gap_at_one_k_point_ev": 1.596, "largest_force_left_ev_angstrom": 0.13, "structure_from_learned_potential": {"lattice_angstrom": [[9.228, 5.328, 0.0], [-9.228, 5.328, 0.0], [0.0, 0.0, 49.827]], "sites_fractional": [["Si", 0.0033, 0.4978, 0.5513], ["Si", 0.1642, 0.8354, 0.5479], ["Si", 0.0032, 0.0012, 0.5489], ["Si", 0.1634, 0.331, 0.5496], ["Si", 0.3324, 0.6723, 0.549], ["Si", 0.335, 0.1755, 0.5515], ["Si", 0.4975, 0.5024, 0.5505], ["Si", 0.6734, 0.8401, 0.5505], ["Si", 0.5019, 0.9993, 0.5492], ["Si", 0.6647, 0.3306, 0.5514], ["Si", 0.8391, 0.6715, 0.5506], ["Si", 0.8329, 0.1709, 0.5501], ["C", 0.165, 0.6681, 0.5371], ["C", 0.3352, 0.0037, 0.5387], ["C", 0.1675, 0.1668, 0.5368], ["C", 0.3312, 0.5033, 0.5375], ["C", 0.5033, 0.8342, 0.5372], ["C", 0.5025, 0.3377, 0.5378], ["C", 0.6696, 0.6697, 0.5391], ["C", 0.8372, 0.0044, 0.5376], ["C", 0.6644, 0.1662, 0.537], ["C", 0.8345, 0.5005, 0.5396], ["C", 0.9992, 0.8344, 0.5356], ["C", 0.9994, 0.3337, 0.5368], ["Si", 0.1658, 0.6661, 0.4992], ["Si", 0.334, 0.0015, 0.4998], ["Si", 0.1668, 0.1666, 0.4993], ["Si", 0.3327, 0.5005, 0.4996], ["Si", 0.5009, 0.8334, 0.4992], ["Si", 0.5004, 0.3339, 0.4999], ["Si", 0.6673, 0.6671, 0.5001], ["Si", 0.8342, 0.001, 0.4995], ["Si", 0.6659, 0.1666, 0.4994], ["Si", 0.8334, 0.4999, 0.5003], ["Si", 0.9994, 0.8333, 0.4986], ["Si", 0.9998, 0.3334, 0.4994], ["C", 0.1667, 0.5, 0.4869], ["C", 0.3333, 0.8333, 0.4869], ["C", 0.1667, 1.0, 0.4869], ["C", 0.3333, 0.3333, 0.4869], ["C", 0.5, 0.6667, 0.4869], ["C", 0.5, 0.1667, 0.4869], ["C", 0.6667, 0.5, 0.4869], ["C", 0.8333, 0.8333, 0.4869], ["C", 0.6667, 1.0, 0.4869], ["C", 0.8333, 0.3333, 0.4869], ["C", 0.0, 0.6667, 0.4869], ["C", 0.0, 0.1667, 0.4869], ["Si", 0.1667, 0.5, 0.4489], ["Si", 0.3333, 0.8333, 0.4489], ["Si", 0.1667, 1.0, 0.4489], ["Si", 0.3333, 0.3333, 0.4489], ["Si", 0.5, 0.6667, 0.4489], ["Si", 0.5, 0.1667, 0.4489], ["Si", 0.6667, 0.5, 0.4489], ["Si", 0.8333, 0.8333, 0.4489], ["Si", 0.6667, 1.0, 0.4489], ["Si", 0.8333, 0.3333, 0.4489], ["Si", 0.0, 0.6667, 0.4489], ["Si", 0.0, 0.1667, 0.4489], ["C", 0.1667, 0.6667, 0.4363], ["C", 0.3333, 0.0, 0.4363], ["C", 0.1667, 0.1667, 0.4363], ["C", 0.3333, 0.5, 0.4363], ["C", 0.5, 0.8333, 0.4363], ["C", 0.5, 0.3333, 0.4363], ["C", 0.6667, 0.6667, 0.4363], ["C", 0.8333, 0.0, 0.4363], ["C", 0.6667, 0.1667, 0.4363], ["C", 0.8333, 0.5, 0.4363], ["C", 0.0, 0.8333, 0.4363], ["C", 0.0, 0.3333, 0.4363], ["Si", 0.1667, 0.6667, 0.3984], ["Si", 0.3333, 0.0, 0.3984], ["Si", 0.1667, 0.1667, 0.3984], ["Si", 0.3333, 0.5, 0.3984], ["Si", 0.5, 0.8333, 0.3984], ["Si", 0.5, 0.3333, 0.3984], ["Si", 0.6667, 0.6667, 0.3984], ["Si", 0.8333, 0.0, 0.3984], ["Si", 0.6667, 0.1667, 0.3984], ["Si", 0.8333, 0.5, 0.3984], ["Si", 0.0, 0.8333, 0.3984], ["Si", 0.0, 0.3333, 0.3984], ["C", 1.0, 0.5, 0.3859], ["C", 0.1667, 0.8333, 0.3859], ["C", 0.0, 0.0, 0.3859], ["C", 0.1667, 0.3333, 0.3859], ["C", 0.3333, 0.6667, 0.3859], ["C", 0.3333, 0.1667, 0.3859], ["C", 0.5, 0.5, 0.3859], ["C", 0.6667, 0.8333, 0.3859], ["C", 0.5, 1.0, 0.3859], ["C", 0.6667, 0.3333, 0.3859], ["C", 0.8333, 0.6667, 0.3859], ["C", 0.8333, 0.1667, 0.3859], ["Si", 1.0, 0.5, 0.3479], ["Si", 0.1667, 0.8333, 0.3479], ["Si", 0.0, 0.0, 0.3479], ["Si", 0.1667, 0.3333, 0.3479], ["Si", 0.3333, 0.6667, 0.3479], ["Si", 0.3333, 0.1667, 0.3479], ["Si", 0.5, 0.5, 0.3479], ["Si", 0.6667, 0.8333, 0.3479], ["Si", 0.5, 1.0, 0.3479], ["Si", 0.6667, 0.3333, 0.3479], ["Si", 0.8333, 0.6667, 0.3479], ["Si", 0.8333, 0.1667, 0.3479], ["C", 0.1667, 0.6667, 0.3352], ["C", 0.3333, 0.0, 0.3352], ["C", 0.1667, 0.1667, 0.3352], ["C", 0.3333, 0.5, 0.3352], ["C", 0.5, 0.8333, 0.3352], ["C", 0.5, 0.3333, 0.3352], ["C", 0.6667, 0.6667, 0.3352], ["C", 0.8333, 0.0, 0.3352], ["C", 0.6667, 0.1667, 0.3352], ["C", 0.8333, 0.5, 0.3352], ["C", 0.0, 0.8333, 0.3352], ["C", 0.0, 0.3333, 0.3352], ["H", 0.1667, 0.6667, 0.3137], ["H", 0.3333, 0.0, 0.3137], ["H", 0.1667, 0.1667, 0.3137], ["H", 0.3333, 0.5, 0.3137], ["H", 0.5, 0.8333, 0.3137], ["H", 0.5, 0.3333, 0.3137], ["H", 0.6667, 0.6667, 0.3137], ["H", 0.8333, 0.0, 0.3137], ["H", 0.6667, 0.1667, 0.3137], ["H", 0.8333, 0.5, 0.3137], ["H", 0.0, 0.8333, 0.3137], ["H", 0.0, 0.3333, 0.3137], ["Si", 0.9968, 0.5, 0.0013], ["Si", 0.1652, 0.8321, 0.9998], ["Si", 0.9966, 0.0014, 0.0004], ["Si", 0.1651, 0.3341, 0.0025], ["Si", 0.3303, 0.6688, 0.0008], ["Si", 0.3307, 0.1696, 0.0005], ["Si", 0.4958, 0.4982, 0.0006], ["Si", 0.6646, 0.8325, 0.0006], ["Si", 0.5023, 0.0027, 0.0001], ["Si", 0.6664, 0.3295, 0.9995], ["Si", 0.834, 0.6693, 0.996], ["Si", 0.829, 0.1633, 0.0004], ["C", 0.1639, 0.6664, 0.0137], ["C", 0.3328, 0.0024, 0.0113], ["C", 0.1647, 0.1667, 0.0134], ["C", 0.3321, 0.5018, 0.0133], ["C", 0.4986, 0.8339, 0.0124], ["C", 0.4995, 0.3332, 0.0122], ["C", 0.6637, 0.6646, 0.0113], ["C", 0.8303, 0.9984, 0.0134], ["C", 0.6664, 0.1663, 0.0136], ["C", 0.8302, 0.5, 0.0117], ["C", 0.0, 0.8355, 0.0117], ["C", 0.9971, 0.3319, 0.0124], ["Si", 0.1659, 0.6667, 0.0509], ["Si", 0.3331, 0.0006, 0.0501], ["Si", 0.1662, 0.166, 0.051], ["Si", 0.3336, 0.5008, 0.051], ["Si", 0.5, 0.8336, 0.0505], ["Si", 0.5004, 0.3334, 0.0505], ["Si", 0.6665, 0.6661, 0.0499], ["Si", 0.8326, 0.9995, 0.0508], ["Si", 0.6668, 0.1667, 0.0508], ["Si", 0.8326, 0.5005, 0.0499], ["Si", 0.9996, 0.8332, 0.0499], ["Si", 0.9991, 0.333, 0.0507], ["C", 0.1667, 0.5, 0.0631], ["C", 0.3333, 0.8333, 0.0631], ["C", 0.1667, 1.0, 0.0631], ["C", 0.3333, 0.3333, 0.0631], ["C", 0.5, 0.6667, 0.0631], ["C", 0.5, 0.1667, 0.0631], ["C", 0.6667, 0.5, 0.0631], ["C", 0.8333, 0.8333, 0.0631], ["C", 0.6667, 1.0, 0.0631], ["C", 0.8333, 0.3333, 0.0631], ["C", 0.0, 0.6667, 0.0631], ["C", 0.0, 0.1667, 0.0631], ["Si", 0.1667, 0.5, 0.1011], ["Si", 0.3333, 0.8333, 0.1011], ["Si", 0.1667, 1.0, 0.1011], ["Si", 0.3333, 0.3333, 0.1011], ["Si", 0.5, 0.6667, 0.1011], ["Si", 0.5, 0.1667, 0.1011], ["Si", 0.6667, 0.5, 0.1011], ["Si", 0.8333, 0.8333, 0.1011], ["Si", 0.6667, 1.0, 0.1011], ["Si", 0.8333, 0.3333, 0.1011], ["Si", 0.0, 0.6667, 0.1011], ["Si", 0.0, 0.1667, 0.1011], ["C", 0.1667, 0.6667, 0.1137], ["C", 0.3333, 0.0, 0.1137], ["C", 0.1667, 0.1667, 0.1137], ["C", 0.3333, 0.5, 0.1137], ["C", 0.5, 0.8333, 0.1137], ["C", 0.5, 0.3333, 0.1137], ["C", 0.6667, 0.6667, 0.1137], ["C", 0.8333, 0.0, 0.1137], ["C", 0.6667, 0.1667, 0.1137], ["C", 0.8333, 0.5, 0.1137], ["C", 0.0, 0.8333, 0.1137], ["C", 0.0, 0.3333, 0.1137], ["Si", 0.1667, 0.6667, 0.1516], ["Si", 0.3333, 0.0, 0.1516], ["Si", 0.1667, 0.1667, 0.1516], ["Si", 0.3333, 0.5, 0.1516], ["Si", 0.5, 0.8333, 0.1516], ["Si", 0.5, 0.3333, 0.1516], ["Si", 0.6667, 0.6667, 0.1516], ["Si", 0.8333, 0.0, 0.1516], ["Si", 0.6667, 0.1667, 0.1516], ["Si", 0.8333, 0.5, 0.1516], ["Si", 0.0, 0.8333, 0.1516], ["Si", 0.0, 0.3333, 0.1516], ["C", 1.0, 0.5, 0.1641], ["C", 0.1667, 0.8333, 0.1641], ["C", 0.0, 0.0, 0.1641], ["C", 0.1667, 0.3333, 0.1641], ["C", 0.3333, 0.6667, 0.1641], ["C", 0.3333, 0.1667, 0.1641], ["C", 0.5, 0.5, 0.1641], ["C", 0.6667, 0.8333, 0.1641], ["C", 0.5, 1.0, 0.1641], ["C", 0.6667, 0.3333, 0.1641], ["C", 0.8333, 0.6667, 0.1641], ["C", 0.8333, 0.1667, 0.1641], ["Si", 1.0, 0.5, 0.2021], ["Si", 0.1667, 0.8333, 0.2021], ["Si", 0.0, 0.0, 0.2021], ["Si", 0.1667, 0.3333, 0.2021], ["Si", 0.3333, 0.6667, 0.2021], ["Si", 0.3333, 0.1667, 0.2021], ["Si", 0.5, 0.5, 0.2021], ["Si", 0.6667, 0.8333, 0.2021], ["Si", 0.5, 1.0, 0.2021], ["Si", 0.6667, 0.3333, 0.2021], ["Si", 0.8333, 0.6667, 0.2021], ["Si", 0.8333, 0.1667, 0.2021], ["C", 0.1667, 0.6667, 0.2148], ["C", 0.3333, 0.0, 0.2148], ["C", 0.1667, 0.1667, 0.2148], ["C", 0.3333, 0.5, 0.2148], ["C", 0.5, 0.8333, 0.2148], ["C", 0.5, 0.3333, 0.2148], ["C", 0.6667, 0.6667, 0.2148], ["C", 0.8333, 0.0, 0.2148], ["C", 0.6667, 0.1667, 0.2148], ["C", 0.8333, 0.5, 0.2148], ["C", 0.0, 0.8333, 0.2148], ["C", 0.0, 0.3333, 0.2148], ["H", 0.1667, 0.6667, 0.2363], ["H", 0.3333, 0.0, 0.2363], ["H", 0.1667, 0.1667, 0.2363], ["H", 0.3333, 0.5, 0.2363], ["H", 0.5, 0.8333, 0.2363], ["H", 0.5, 0.3333, 0.2363], ["H", 0.6667, 0.6667, 0.2363], ["H", 0.8333, 0.0, 0.2363], ["H", 0.6667, 0.1667, 0.2363], ["H", 0.8333, 0.5, 0.2363], ["H", 0.0, 0.8333, 0.2363], ["H", 0.0, 0.3333, 0.2363], ["O", 0.0426, 0.8608, 0.6242], ["Nb", 0.0834, 0.9821, 0.7874], ["O", 0.4655, 0.058, 0.9194], ["O", 0.8092, 0.6173, 0.9], ["O", 0.1346, 0.1506, 0.7636], ["O", 0.6919, 0.8637, 0.583], ["Nb", 0.0238, 0.5403, 0.7422], ["O", 0.5635, 0.6992, 0.7811], ["O", 0.7322, 0.0592, 0.9234], ["O", 0.6856, 0.4295, 0.8567], ["Nb", 0.3586, 0.7397, 0.861], ["O", 0.0234, 0.4916, 0.5834], ["O", 0.4772, 0.501, 0.5826], ["P", 0.4496, 0.2581, 0.7905], ["O", 0.686, 0.3225, 0.9156], ["O", 0.097, 0.8402, 0.8149], ["O", 0.1357, 0.258, 0.7004], ["O", 0.7523, 0.8134, 0.6296], ["O", 0.5049, 0.787, 0.6169], ["P", 0.6863, 0.4024, 0.7485], ["O", 0.0068, 0.9759, 0.5824], ["O", 0.4859, 0.3986, 0.6306], ["O", 0.2483, 0.9974, 0.8524], ["P", 0.1962, 0.5647, 0.6814], ["Nb", 0.4, 0.2217, 0.652], ["O", 0.8176, 0.1776, 0.5817], ["O", 0.4462, 0.7236, 0.8947], ["Nb", 0.1521, 0.648, 0.9471], ["O", 0.2071, 0.5401, 0.9234], ["O", 0.1739, 0.8152, 0.9673], ["O", 0.8661, 0.334, 0.6284], ["O", 0.2608, 0.5095, 0.8688], ["O", 0.1432, 0.8385, 0.5809], ["O", 0.5559, 0.1914, 0.6352], ["O", 0.2464, 0.4675, 0.6228], ["O", 0.6295, 0.3584, 0.7216], ["O", 0.0022, 0.0324, 0.8106], ["O", 0.6748, 0.8439, 0.967], ["Nb", 0.4456, 0.5795, 0.8032], ["O", 0.2992, 0.3381, 0.9263], ["O", 0.0561, 0.3663, 0.7483], ["O", 0.1763, 0.9807, 0.9039], ["O", 0.3212, 0.1979, 0.9666], ["O", 0.9392, 0.6607, 0.7321], ["Nb", 0.2074, 0.3467, 0.7574], ["Nb", 0.6408, 0.4348, 0.8933], ["O", 0.7743, 0.776, 0.7276], ["Nb", 0.6353, 0.1541, 0.9404], ["O", 0.2708, 0.7181, 0.6699], ["Nb", 0.1673, 0.8223, 0.6539], ["P", 0.0143, 0.8444, 0.595], ["O", 0.8407, 0.682, 0.9647], ["O", 0.1627, 0.32, 0.5815], ["O", 0.1397, 0.5685, 0.7094], ["O", 0.5184, 0.0134, 0.9676], ["P", 0.65, 0.4581, 0.8275], ["O", 0.3912, 0.3277, 0.6838], ["Nb", 0.821, 0.9772, 0.9449], ["Nb", 0.9805, 0.7999, 0.9028], ["O", 0.5038, 0.9777, 0.5833], ["P", 0.6803, 0.8752, 0.6146], ["O", 0.1764, 0.7322, 0.8515], ["Nb", 0.3296, 0.3569, 0.607], ["Nb", 0.3576, 0.052, 0.8879], ["O", 0.2984, 0.0218, 0.6635], ["P", 0.3156, 0.3334, 0.9559], ["O", 0.659, 0.3012, 0.9673], ["O", 0.7767, 0.5274, 0.8104], ["O", 0.4478, 0.2458, 0.8844], ["O", 0.3254, 0.7076, 0.5819], ["O", 0.5222, 0.5148, 0.9], ["O", 0.7125, 0.5578, 0.7579], ["O", 0.3188, 0.6706, 0.9681], ["O", 0.3352, 0.201, 0.5833], ["O", 0.6606, 0.3082, 0.5839], ["O", 0.0357, 0.7627, 0.6775], ["P", 0.1286, 0.846, 0.8442], ["O", 0.4374, 0.7186, 0.8303], ["O", 0.3505, 0.4179, 0.7284], ["O", 0.0073, 0.504, 0.9677], ["O", 0.8192, 0.1513, 0.9675], ["O", 0.2397, 0.189, 0.6326], ["O", 0.3175, 0.5188, 0.6851], ["O", 0.5287, 0.2921, 0.8188], ["O", 0.3309, 0.8772, 0.6205], ["P", 0.8375, 0.7116, 0.7445], ["O", 0.3224, 0.1064, 0.7909], ["O", 0.5543, 0.5296, 0.8306], ["O", 0.9846, 0.0225, 0.9677], ["O", 0.7081, 0.0264, 0.623], ["O", 0.9333, 0.8164, 0.7684], ["O", 0.8264, 0.4028, 0.7565], ["O", 0.9978, 0.8069, 0.8636], ["O", 0.0902, 0.643, 0.6285], ["O", 0.1343, 0.6481, 0.7669], ["O", 0.0788, 0.7093, 0.9179], ["Nb", 0.3438, 0.5236, 0.9012], ["O", 0.4572, 0.4683, 0.9669], ["O", 0.4339, 0.9334, 0.8698], ["P", 0.2894, 0.3687, 0.699], ["P", 0.4095, 0.8372, 0.6016], ["O", 0.1831, 0.3343, 0.969], ["O", 0.8877, 0.9, 0.9175], ["O", 0.406, 0.3732, 0.7857], ["O", 0.5694, 0.2839, 0.77], ["Nb", 0.7006, 0.2015, 0.6117], ["Nb", 0.0695, 0.4723, 0.621], ["O", 0.8744, 0.705, 0.5841], ["O", 0.2596, 0.4853, 0.786], ["O", 0.0794, 0.4552, 0.6631]]}, "structure_after_r2scan": {"lattice_angstrom": [[9.228, 5.328, 0.0], [-9.228, 5.328, 0.0], [0.0, 0.0, 49.827]], "sites_fractional": [["Si", 0.0038, 0.4967, 0.5514], ["Si", 0.164, 0.8339, 0.5479], ["Si", 0.003, 0.9998, 0.549], ["Si", 0.1633, 0.3296, 0.5497], ["Si", 0.3321, 0.671, 0.5489], ["Si", 0.3349, 0.1738, 0.551], ["Si", 0.4974, 0.5008, 0.5505], ["Si", 0.6724, 0.8385, 0.5504], ["Si", 0.5011, 0.9979, 0.5492], ["Si", 0.665, 0.3295, 0.5512], ["Si", 0.8386, 0.6699, 0.5505], ["Si", 0.8326, 0.1693, 0.5499], ["C", 0.165, 0.6671, 0.5371], ["C", 0.3349, 0.0023, 0.5386], ["C", 0.167, 0.1654, 0.5368], ["C", 0.3312, 0.5023, 0.5377], ["C", 0.5029, 0.8333, 0.5372], ["C", 0.5028, 0.3366, 0.5377], ["C", 0.669, 0.6685, 0.5392], ["C", 0.8368, 0.0028, 0.5377], ["C", 0.664, 0.1647, 0.537], ["C", 0.8348, 0.4996, 0.5397], ["C", 0.9991, 0.8333, 0.5357], ["C", 0.9995, 0.3326, 0.5369], ["Si", 0.1656, 0.6658, 0.4993], ["Si", 0.334, 0.0012, 0.4998], ["Si", 0.1665, 0.1662, 0.4994], ["Si", 0.3326, 0.5004, 0.4997], ["Si", 0.5009, 0.8332, 0.4993], ["Si", 0.5006, 0.3338, 0.4999], ["Si", 0.6672, 0.6668, 0.5001], ["Si", 0.8344, 0.0009, 0.4996], ["Si", 0.6658, 0.1663, 0.4994], ["Si", 0.8335, 0.4997, 0.5004], ["Si", 0.9994, 0.8331, 0.4987], ["Si", 0.9998, 0.3331, 0.4995], ["C", 0.1667, 0.5, 0.4869], ["C", 0.3333, 0.8333, 0.4869], ["C", 0.1667, 1.0, 0.4869], ["C", 0.3333, 0.3333, 0.4869], ["C", 0.5, 0.6667, 0.4869], ["C", 0.5, 0.1667, 0.4869], ["C", 0.6667, 0.5, 0.4869], ["C", 0.8333, 0.8333, 0.4869], ["C", 0.6667, 1.0, 0.4869], ["C", 0.8333, 0.3333, 0.4869], ["C", 0.0, 0.6667, 0.4869], ["C", 0.0, 0.1667, 0.4869], ["Si", 0.1667, 0.5, 0.4489], ["Si", 0.3333, 0.8333, 0.4489], ["Si", 0.1667, 1.0, 0.4489], ["Si", 0.3333, 0.3333, 0.4489], ["Si", 0.5, 0.6667, 0.4489], ["Si", 0.5, 0.1667, 0.4489], ["Si", 0.6667, 0.5, 0.4489], ["Si", 0.8333, 0.8333, 0.4489], ["Si", 0.6667, 1.0, 0.4489], ["Si", 0.8333, 0.3333, 0.4489], ["Si", 0.0, 0.6667, 0.4489], ["Si", 0.0, 0.1667, 0.4489], ["C", 0.1667, 0.6667, 0.4363], ["C", 0.3333, 0.0, 0.4363], ["C", 0.1667, 0.1667, 0.4363], ["C", 0.3333, 0.5, 0.4363], ["C", 0.5, 0.8333, 0.4363], ["C", 0.5, 0.3333, 0.4363], ["C", 0.6667, 0.6667, 0.4363], ["C", 0.8333, 0.0, 0.4363], ["C", 0.6667, 0.1667, 0.4363], ["C", 0.8333, 0.5, 0.4363], ["C", 0.0, 0.8333, 0.4363], ["C", 0.0, 0.3333, 0.4363], ["Si", 0.1667, 0.6667, 0.3984], ["Si", 0.3333, 0.0, 0.3984], ["Si", 0.1667, 0.1667, 0.3984], ["Si", 0.3333, 0.5, 0.3984], ["Si", 0.5, 0.8333, 0.3984], ["Si", 0.5, 0.3333, 0.3984], ["Si", 0.6667, 0.6667, 0.3984], ["Si", 0.8333, 0.0, 0.3984], ["Si", 0.6667, 0.1667, 0.3984], ["Si", 0.8333, 0.5, 0.3984], ["Si", 0.0, 0.8333, 0.3984], ["Si", 0.0, 0.3333, 0.3984], ["C", 1.0, 0.5, 0.3859], ["C", 0.1667, 0.8333, 0.3859], ["C", 0.0, 0.0, 0.3859], ["C", 0.1667, 0.3333, 0.3859], ["C", 0.3333, 0.6667, 0.3859], ["C", 0.3333, 0.1667, 0.3859], ["C", 0.5, 0.5, 0.3859], ["C", 0.6667, 0.8333, 0.3859], ["C", 0.5, 1.0, 0.3859], ["C", 0.6667, 0.3333, 0.3859], ["C", 0.8333, 0.6667, 0.3859], ["C", 0.8333, 0.1667, 0.3859], ["Si", 1.0, 0.5, 0.3479], ["Si", 0.1667, 0.8333, 0.3479], ["Si", 0.0, 0.0, 0.3479], ["Si", 0.1667, 0.3333, 0.3479], ["Si", 0.3333, 0.6667, 0.3479], ["Si", 0.3333, 0.1667, 0.3479], ["Si", 0.5, 0.5, 0.3479], ["Si", 0.6667, 0.8333, 0.3479], ["Si", 0.5, 1.0, 0.3479], ["Si", 0.6667, 0.3333, 0.3479], ["Si", 0.8333, 0.6667, 0.3479], ["Si", 0.8333, 0.1667, 0.3479], ["C", 0.1667, 0.6667, 0.3352], ["C", 0.3333, 0.0, 0.3352], ["C", 0.1667, 0.1667, 0.3352], ["C", 0.3333, 0.5, 0.3352], ["C", 0.5, 0.8333, 0.3352], ["C", 0.5, 0.3333, 0.3352], ["C", 0.6667, 0.6667, 0.3352], ["C", 0.8333, 0.0, 0.3352], ["C", 0.6667, 0.1667, 0.3352], ["C", 0.8333, 0.5, 0.3352], ["C", 0.0, 0.8333, 0.3352], ["C", 0.0, 0.3333, 0.3352], ["H", 0.1667, 0.6667, 0.3137], ["H", 0.3333, 0.0, 0.3137], ["H", 0.1667, 0.1667, 0.3137], ["H", 0.3333, 0.5, 0.3137], ["H", 0.5, 0.8333, 0.3137], ["H", 0.5, 0.3333, 0.3137], ["H", 0.6667, 0.6667, 0.3137], ["H", 0.8333, 0.0, 0.3137], ["H", 0.6667, 0.1667, 0.3137], ["H", 0.8333, 0.5, 0.3137], ["H", 0.0, 0.8333, 0.3137], ["H", 0.0, 0.3333, 0.3137], ["Si", 0.9985, 0.4987, 0.0009], ["Si", 0.1657, 0.83, 0.9994], ["Si", 0.9977, 0.0007, 0.0004], ["Si", 0.1662, 0.333, 0.0023], ["Si", 0.3321, 0.6676, 0.0011], ["Si", 0.3316, 0.1683, 0.0005], ["Si", 0.497, 0.4973, 0.0005], ["Si", 0.6654, 0.8311, 0.0003], ["Si", 0.5028, 0.0013, 0.9999], ["Si", 0.6676, 0.3281, 0.9991], ["Si", 0.8341, 0.6678, 0.9961], ["Si", 0.8293, 0.1619, 0.0002], ["C", 0.1648, 0.6651, 0.0136], ["C", 0.3331, 0.0007, 0.011], ["C", 0.1655, 0.1657, 0.0133], ["C", 0.333, 0.5005, 0.0133], ["C", 0.5, 0.8334, 0.0125], ["C", 0.501, 0.3323, 0.012], ["C", 0.6644, 0.6638, 0.0113], ["C", 0.831, 0.9974, 0.0132], ["C", 0.6668, 0.1652, 0.0135], ["C", 0.8316, 0.4989, 0.0113], ["C", 0.0008, 0.8343, 0.0114], ["C", 0.998, 0.3306, 0.0121], ["Si", 0.1658, 0.6664, 0.0509], ["Si", 0.3331, 0.0003, 0.05], ["Si", 0.1663, 0.1658, 0.0509], ["Si", 0.3336, 0.5006, 0.051], ["Si", 0.5004, 0.8336, 0.0505], ["Si", 0.5008, 0.3332, 0.0503], ["Si", 0.6664, 0.6659, 0.0499], ["Si", 0.8325, 0.9992, 0.0507], ["Si", 0.6669, 0.1664, 0.0507], ["Si", 0.8328, 0.5001, 0.0497], ["Si", 1.0, 0.8331, 0.0497], ["Si", 0.9992, 0.3326, 0.0506], ["C", 0.1667, 0.5, 0.0631], ["C", 0.3333, 0.8333, 0.0631], ["C", 0.1667, 1.0, 0.0631], ["C", 0.3333, 0.3333, 0.0631], ["C", 0.5, 0.6667, 0.0631], ["C", 0.5, 0.1667, 0.0631], ["C", 0.6667, 0.5, 0.0631], ["C", 0.8333, 0.8333, 0.0631], ["C", 0.6667, 1.0, 0.0631], ["C", 0.8333, 0.3333, 0.0631], ["C", 0.0, 0.6667, 0.0631], ["C", 0.0, 0.1667, 0.0631], ["Si", 0.1667, 0.5, 0.1011], ["Si", 0.3333, 0.8333, 0.1011], ["Si", 0.1667, 1.0, 0.1011], ["Si", 0.3333, 0.3333, 0.1011], ["Si", 0.5, 0.6667, 0.1011], ["Si", 0.5, 0.1667, 0.1011], ["Si", 0.6667, 0.5, 0.1011], ["Si", 0.8333, 0.8333, 0.1011], ["Si", 0.6667, 1.0, 0.1011], ["Si", 0.8333, 0.3333, 0.1011], ["Si", 0.0, 0.6667, 0.1011], ["Si", 0.0, 0.1667, 0.1011], ["C", 0.1667, 0.6667, 0.1137], ["C", 0.3333, 0.0, 0.1137], ["C", 0.1667, 0.1667, 0.1137], ["C", 0.3333, 0.5, 0.1137], ["C", 0.5, 0.8333, 0.1137], ["C", 0.5, 0.3333, 0.1137], ["C", 0.6667, 0.6667, 0.1137], ["C", 0.8333, 0.0, 0.1137], ["C", 0.6667, 0.1667, 0.1137], ["C", 0.8333, 0.5, 0.1137], ["C", 0.0, 0.8333, 0.1137], ["C", 0.0, 0.3333, 0.1137], ["Si", 0.1667, 0.6667, 0.1516], ["Si", 0.3333, 0.0, 0.1516], ["Si", 0.1667, 0.1667, 0.1516], ["Si", 0.3333, 0.5, 0.1516], ["Si", 0.5, 0.8333, 0.1516], ["Si", 0.5, 0.3333, 0.1516], ["Si", 0.6667, 0.6667, 0.1516], ["Si", 0.8333, 0.0, 0.1516], ["Si", 0.6667, 0.1667, 0.1516], ["Si", 0.8333, 0.5, 0.1516], ["Si", 0.0, 0.8333, 0.1516], ["Si", 0.0, 0.3333, 0.1516], ["C", 1.0, 0.5, 0.1641], ["C", 0.1667, 0.8333, 0.1641], ["C", 0.0, 0.0, 0.1641], ["C", 0.1667, 0.3333, 0.1641], ["C", 0.3333, 0.6667, 0.1641], ["C", 0.3333, 0.1667, 0.1641], ["C", 0.5, 0.5, 0.1641], ["C", 0.6667, 0.8333, 0.1641], ["C", 0.5, 1.0, 0.1641], ["C", 0.6667, 0.3333, 0.1641], ["C", 0.8333, 0.6667, 0.1641], ["C", 0.8333, 0.1667, 0.1641], ["Si", 1.0, 0.5, 0.2021], ["Si", 0.1667, 0.8333, 0.2021], ["Si", 0.0, 0.0, 0.2021], ["Si", 0.1667, 0.3333, 0.2021], ["Si", 0.3333, 0.6667, 0.2021], ["Si", 0.3333, 0.1667, 0.2021], ["Si", 0.5, 0.5, 0.2021], ["Si", 0.6667, 0.8333, 0.2021], ["Si", 0.5, 1.0, 0.2021], ["Si", 0.6667, 0.3333, 0.2021], ["Si", 0.8333, 0.6667, 0.2021], ["Si", 0.8333, 0.1667, 0.2021], ["C", 0.1667, 0.6667, 0.2148], ["C", 0.3333, 0.0, 0.2148], ["C", 0.1667, 0.1667, 0.2148], ["C", 0.3333, 0.5, 0.2148], ["C", 0.5, 0.8333, 0.2148], ["C", 0.5, 0.3333, 0.2148], ["C", 0.6667, 0.6667, 0.2148], ["C", 0.8333, 0.0, 0.2148], ["C", 0.6667, 0.1667, 0.2148], ["C", 0.8333, 0.5, 0.2148], ["C", 0.0, 0.8333, 0.2148], ["C", 0.0, 0.3333, 0.2148], ["H", 0.1667, 0.6667, 0.2363], ["H", 0.3333, 0.0, 0.2363], ["H", 0.1667, 0.1667, 0.2363], ["H", 0.3333, 0.5, 0.2363], ["H", 0.5, 0.8333, 0.2363], ["H", 0.5, 0.3333, 0.2363], ["H", 0.6667, 0.6667, 0.2363], ["H", 0.8333, 0.0, 0.2363], ["H", 0.6667, 0.1667, 0.2363], ["H", 0.8333, 0.5, 0.2363], ["H", 0.0, 0.8333, 0.2363], ["H", 0.0, 0.3333, 0.2363], ["O", 0.0402, 0.8534, 0.6244], ["Nb", 0.0818, 0.9649, 0.7863], ["O", 0.478, 0.0474, 0.9186], ["O", 0.816, 0.6056, 0.8979], ["O", 0.1378, 0.1343, 0.7628], ["O", 0.6894, 0.8608, 0.583], ["Nb", 0.0166, 0.5172, 0.7438], ["O", 0.5874, 0.6921, 0.779], ["O", 0.7426, 0.0533, 0.9232], ["O", 0.6916, 0.4169, 0.8544], ["Nb", 0.3653, 0.721, 0.8582], ["O", 0.0252, 0.4905, 0.5836], ["O", 0.4768, 0.4964, 0.5828], ["P", 0.4462, 0.2392, 0.7893], ["O", 0.6928, 0.3109, 0.9148], ["O", 0.1002, 0.8266, 0.8139], ["O", 0.1621, 0.2769, 0.7114], ["O", 0.7496, 0.8073, 0.6292], ["O", 0.5038, 0.7851, 0.6171], ["P", 0.6783, 0.3852, 0.7461], ["O", 0.0075, 0.9734, 0.5826], ["O", 0.482, 0.3932, 0.6314], ["O", 0.2567, 0.9833, 0.8512], ["P", 0.193, 0.554, 0.6825], ["Nb", 0.3976, 0.2102, 0.6516], ["O", 0.8174, 0.1756, 0.5817], ["O", 0.469, 0.7109, 0.8911], ["Nb", 0.1599, 0.6457, 0.9473], ["O", 0.2296, 0.5507, 0.9228], ["O", 0.174, 0.8101, 0.9669], ["O", 0.8639, 0.3304, 0.6284], ["O", 0.2608, 0.5014, 0.8683], ["O", 0.1428, 0.8357, 0.5809], ["O", 0.5496, 0.1824, 0.6339], ["O", 0.2445, 0.4595, 0.6231], ["O", 0.6288, 0.3486, 0.7185], ["O", 0.0006, 0.0146, 0.8096], ["O", 0.675, 0.8399, 0.9666], ["Nb", 0.4557, 0.5689, 0.7987], ["O", 0.3047, 0.3348, 0.9263], ["O", 0.0427, 0.3425, 0.7517], ["O", 0.1837, 0.9601, 0.9025], ["O", 0.3233, 0.1963, 0.9666], ["O", 0.9371, 0.6399, 0.7318], ["Nb", 0.2022, 0.3261, 0.7526], ["Nb", 0.6493, 0.4214, 0.8913], ["O", 0.7798, 0.7603, 0.7253], ["Nb", 0.6448, 0.1492, 0.941], ["O", 0.2641, 0.7084, 0.6716], ["Nb", 0.1627, 0.814, 0.6547], ["P", 0.0138, 0.841, 0.5951], ["O", 0.8375, 0.6797, 0.9648], ["O", 0.162, 0.3163, 0.5817], ["O", 0.1377, 0.5494, 0.711], ["O", 0.5184, 0.0096, 0.9673], ["P", 0.6579, 0.4419, 0.8247], ["O", 0.3815, 0.3151, 0.6838], ["Nb", 0.8253, 0.9669, 0.9445], ["Nb", 0.9864, 0.7897, 0.9018], ["O", 0.5025, 0.9767, 0.5836], ["P", 0.6787, 0.8716, 0.6146], ["O", 0.184, 0.7177, 0.8494], ["Nb", 0.3308, 0.3508, 0.6068], ["Nb", 0.3697, 0.0342, 0.8868], ["O", 0.2971, 0.0139, 0.6643], ["P", 0.3191, 0.3323, 0.956], ["O", 0.6622, 0.2983, 0.9668], ["O", 0.7867, 0.505, 0.808], ["O", 0.4616, 0.2263, 0.8817], ["O", 0.3263, 0.7071, 0.5819], ["O", 0.5236, 0.4913, 0.8974], ["O", 0.7072, 0.5406, 0.7562], ["O", 0.3242, 0.6693, 0.9685], ["O", 0.3364, 0.1987, 0.5829], ["O", 0.6614, 0.307, 0.5838], ["O", 0.0306, 0.7563, 0.678], ["P", 0.1366, 0.8328, 0.8431], ["O", 0.4409, 0.7016, 0.8272], ["O", 0.392, 0.4379, 0.7293], ["O", 0.0127, 0.5004, 0.9674], ["O", 0.8176, 0.1473, 0.9672], ["O", 0.2402, 0.1754, 0.6314], ["O", 0.3195, 0.5129, 0.6857], ["O", 0.5376, 0.2748, 0.8161], ["O", 0.3278, 0.8721, 0.6208], ["P", 0.8367, 0.6942, 0.7433], ["O", 0.3226, 0.0858, 0.7904], ["O", 0.5649, 0.5157, 0.8264], ["O", 0.9877, 0.0219, 0.9676], ["O", 0.7077, 0.0233, 0.6228], ["O", 0.9286, 0.7993, 0.7674], ["O", 0.8131, 0.3784, 0.7549], ["O", 0.006, 0.7931, 0.8626], ["O", 0.0903, 0.6355, 0.6296], ["O", 0.1182, 0.6237, 0.7695], ["O", 0.0766, 0.6929, 0.9176], ["Nb", 0.3534, 0.518, 0.9], ["O", 0.4599, 0.4677, 0.9668], ["O", 0.439, 0.9143, 0.8688], ["P", 0.3169, 0.3826, 0.702], ["P", 0.4084, 0.8353, 0.6018], ["O", 0.1863, 0.3334, 0.9688], ["O", 0.8918, 0.887, 0.9173], ["O", 0.3976, 0.3504, 0.7859], ["O", 0.5539, 0.2643, 0.766], ["Nb", 0.7005, 0.1986, 0.611], ["Nb", 0.0687, 0.4657, 0.621], ["O", 0.874, 0.7028, 0.584], ["O", 0.288, 0.4939, 0.777], ["O", 0.0797, 0.444, 0.6639]]}, "definitions": "The barrier for holes is the channel's valence edge less the insulator's, and that for electrons is the insulator's conduction edge less the channel's. By our own rule, the glass's valence edge passes over one filled level for every 20 anions, which in oxides usually puts it 0.2 to 0.7 eV under the highest, and with nitrogen can put it further. Its conduction edge passes over up to as many empty levels that are spread over fewer than ten atoms.", "run_times": ["r²SCAN and HSE06 on the channel's crystal (8 atoms): 8 s on 16 vCPUs (Intel Xeon).", "melt, quench and vibrations of the glass with PET-MAD, 6 runs (105 atoms): 1,366 to 2,475 s each on 4 vCPUs (AMD EPYC).", "r²SCAN relaxation of the glass in the DFT code, 6 runs (105 atoms): 176 to 1,262 s each on 16 vCPUs (AMD EPYC, Intel Xeon).", "levels of the glass in the DFT code, once with HSE06 and twice with dielectric-dependent PBE0, 6 runs (105 atoms): 277 to 709 s each on 16 vCPUs (AMD EPYC, Intel Xeon).", "melt and quench of the insulator on the channel with PET-MAD, 10 runs (278 atoms): 861 to 1,736 s each on 16 vCPUs (AMD EPYC, Intel Xeon).", "r²SCAN relaxation of the stack in the DFT code, 10 runs (374 atoms): 336 to 1,596 s each on 16 vCPUs (AMD EPYC, Intel Xeon)."]}